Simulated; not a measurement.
{"formula": "Ca2Pd2Sb", "space_group": "C2/c", "property": "relaxed structure and formation energy", "method": {"name": "r²SCAN", "program": "dft", "known_error": "On compounds other than oxides and halides in our tests, it missed measured formation enthalpies by 0.06 eV per atom and volumes by 1.6% on average. Its competing phases and elements may have used any of our builds. Put on one zero, their energies agreed within 0.13 meV per atom in nine of ten, but about one magnetic run in fifty ended in another state."}, "notes": ["A learned potential took the relaxation's first steps, and DFT finished it. No distortion of lower symmetry was looked for, except any that an order of spins or orbitals brings, so the crystal may be unstable against one.", "The values with spin–orbit coupling rest on a further run, with no atom moved. All the others leave it out.", "The hull is built from a list of measured and predicted phases of these elements, in the same method. Most of those were relaxed by a learned potential and then loosely by DFT, which in a few left the potential's cell as it was.", "In our tests the cohesive energies of 22 transition metals missed by 0.4 eV per atom on average, and a compound carries its elements' errors in proportion.", "The states at the Fermi level are averaged over about 0.1 eV.", "The formation energy is relative to fcc Ca, fcc Pd (ferromagnetic in r²SCAN, unlike the real metal; the moments lower that metal by about 10 meV per Pd atom) and rhombohedral Sb.", "Our list of phases has no other structure of this formula, so none was compared."], "values": {"formation_energy_eV_per_atom": -0.911, "energy_above_hull_meV_per_atom": 34, "cohesive_energy_eV_per_atom": 3.89, "band_gap_eV": 0.0, "states_at_fermi_level_per_eV_per_atom": 0.37, "unenhanced_sommerfeld_coefficient_mJ_per_K2_per_mol_of_atoms": 0.87, "density_g_per_cm3": 6.12, "volume_Å3_per_atom": 22.5, "magnetic_order": "none", "formation_energy_with_spin_orbit_eV_per_atom": -0.906, "band_gap_with_spin_orbit_eV": 0.0, "states_at_fermi_level_with_spin_orbit_per_eV_per_atom": 0.37, "dimensions_of_bonding": 3, "is_polar": false, "nearest_neighbours_Å": {"Pd–Sb": 2.71, "Ca–Pd": 2.99}, "neighbours": {"Ca": "6 Pd at 2.99 to 3.22 Å, 4 Sb at 3.26 to 3.52 Å and 5 Ca at 3.61 to 3.80 Å", "Pd": "2 Sb at 2.71 and 2.76 Å, 2 Pd at 2.73 and 3.00 Å and 6 Ca at 2.99 to 3.22 Å", "Sb": "4 Pd (2 at 2.71 and 2 at 2.76 Å) and 8 Ca at 3.26 to 3.52 Å [distorted icosahedron]"}, "lowest_mixture_of_other_formulas": [{"formula": "CaPd2", "space_group": "Fd-3m", "share_of_atoms": 0.4, "formation_energy_eV_per_atom": -0.716, "structure_is_from": "the Materials Project"}, {"formula": "Ca3PdSb2", "space_group": "Pnma", "share_of_atoms": 0.4, "formation_energy_eV_per_atom": -1.141, "structure_is_from": "Alexandria"}, {"formula": "CaPdSb", "space_group": "Pnma", "share_of_atoms": 0.2, "formation_energy_eV_per_atom": -1.014, "structure_is_from": "the Materials Project"}], "energy_above_that_mixture_meV_per_atom": 34}, "structure": {"cell": {"a": 9.951, "b": 5.66, "c": 8.228, "beta": 103.85}, "sites": [["Ca", "8f", 0.1506, 0.1478, 0.1516], ["Pd", "8f", 0.1309, 0.3744, 0.4918], ["Sb", "4e", 0, 0.6754, 0.25]], "relaxed_in": "r²SCAN", "before_relaxation": {"source": "a calculated one, made by putting other elements into a structure from the Materials Project or the Crystallography Open Database and relaxing it with the learned potential PET-OMat", "space_group": "C2/c", "cell": {"a": 10.093, "b": 5.725, "c": 8.263, "beta": 105.24}, "sites": [["Ca", "8f", 0.1519, 0.1473, 0.1525], ["Pd", "8f", 0.13, 0.3694, 0.4954], ["Sb", "4e", 0, 0.6744, 0.25]]}}, "notes_on_the_results": {"notes": ["The relaxed crystal is itself among the listed phases, one from OQMD.", "No lower state came from starting with parallel spins."]}, "run_times": {"relaxation_and_ground_state": ["The learned potential PET-MAD, first guess at the structure, which DFT may not use (10 atoms): 14 s on 4 vCPUs (AMD EPYC).", "r²SCAN single point, 5 runs (10 atoms): from 13 s (160 k-points, light settings) to 37 s (160 k-points, spin-polarised, light settings) on 4 vCPUs, summing to 2.2 min.", "r²SCAN relaxation (10 atoms, 192 k-points, 7 steps): 31 s on 4 vCPUs (AMD EPYC 9R45).", "r²SCAN single point with band energies (10 atoms, 200 k-points, bands at 297 k-points): 55 s on 16 vCPUs (Intel Xeon).", "r²SCAN single point with density of states (10 atoms, 90 k-points, 720-point k-mesh for the density of states): 24 s on 4 vCPUs (AMD EPYC 9R45).", "r²SCAN+SOC single point with density of states (10 atoms, 90 k-points, 720-point k-mesh for the density of states): 51 s on 16 vCPUs (AMD EPYC).", "Together these used 42 vCPU-minutes."]}}